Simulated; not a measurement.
{"formula": "KH3P2O6", "space_group": "P2_1/c", "property": "spin–orbit splittings at the band edges", "method": {"name": "r²SCAN with spin–orbit coupling", "program": "dft", "known_error": "In our tests on 11 semiconductors with no atom heavier than tellurium, r²SCAN's split-off energies were typically 5% under the measured ones (in Carrier and Wei, arXiv:cond-mat/0403409), while its gaps are usually too narrow, and its spin splittings have had only one test against measurement (Sakano et al., arXiv:1205.3005)."}, "notes": ["The bands, and so the gap, were made self-consistent with spin–orbit coupling, with no atom moved.", "The crystal has an inversion, which with time reversal keeps every level twofold, so no band's spins are split.", "Coordinates of k are in the reciprocal axes of the conventional cell.", "The remaining notes are on the crystal's structure and ground state.", "The gap in r²SCAN is typically 20 to 30% too narrow, by our tests."], "structure": {"cell": {"a": 7.022, "b": 11.076, "c": 10.256, "beta": 130.17}, "sites": [["K", "4e", 0.0786, 0.2449, 0.0048], ["H", "4e", 0.0682, 0.5763, 0.3439], ["H", "4e", 0.3361, 0.5106, 0.1673], ["H", "4e", 0.3634, 0.7166, 0.8876], ["P", "4e", 0.31, 0.5284, 0.9416], ["P", "4e", 0.4765, 0.585, 0.5422], ["O", "4e", 0.138, 0.0767, 0.3473], ["O", "4e", 0.2, 0.5811, 0.4736], ["O", "4e", 0.2447, 0.6376, 0.8251], ["O", "4e", 0.3203, 0.5773, 0.0889], ["O", "4e", 0.3489, 0.0892, 0.7656], ["O", "4e", 0.4917, 0.3155, 0.544]], "relaxed_in": "r²SCAN", "starting_structure": "a measured one from the Crystallography Open Database"}, "values": {"r²SCAN_gap_without_the_coupling_eV": 6.42, "r²SCAN_gap_with_the_coupling_eV": 6.42, "valence_top_at": "near k = (0.5, 0.08, 0)", "conduction_bottom_at": "Γ", "valence_spin_splitting_meV": 0, "valence_spin_splitting_coefficient_α_eV_Å": 0, "conduction_spin_splitting_meV": 0, "conduction_spin_splitting_coefficient_α_eV_Å": 0}, "ground_state": {"method": "r²SCAN", "program": "dft", "energy_above_hull_meV_per_atom": 50, "magnetic_order": "none"}, "notes_on_the_results": {"notes": ["Without the coupling, neither edge is a threefold level that lies clear of the other bands, so no split-off energy is given."]}, "run_times": {"this_property": ["r²SCAN+SOC single point with band energies (48 atoms, 18 k-points, with a search for the band edges over many further k-points): 42 s on 16 vCPUs (AMD EPYC)."]}}